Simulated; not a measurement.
{"formula": "RbCaAs", "space_group": "P4/nmm", "property": "Seebeck coefficient against doping and temperature", "of": {"carriers": "holes"}, "method": {"name": "Boltzmann equation at a constant relaxation time, on HSE06's bands with spin–orbit coupling, as our own script fitted them to its levels and r²SCAN's", "program": "The DFT code and BoltzTraP2 26.3.1", "known_error": "In our only tests with gaps over 1 eV in r²SCAN, on three oxides and TiCoSb, whose gaps reach 2.2 eV, it fell short of all 14 measured coefficients, typically by a third."}, "notes": ["BoltzTraP2 interpolated the bands from 126 k-points that symmetry leaves distinct, and misses further points near the edges by about 1 meV.", "Each mass is that of one parabolic band with as many holes and the same conductivity or Seebeck coefficient.", "The values without an axis are for grains of all orientations side by side.", "While one sign of carrier conducts, the coefficient depends on how the relaxation time changes with energy, and not on its length. The second set of values has scattering in proportion to the density of states, which in doped crystals missed measurements by more, nearly always falling short, and sometimes had the wrong sign.", "Doping only moves the Fermi level in the static crystal's bands, which is crude at 10²¹ per cm³. Phonon drag and polarons are left out, and whether the crystal can be so doped or so heated isn't calculated.", "The remaining notes are on the crystal's structure and ground state.", "The gap in r²SCAN+rVV10 is typically 20 to 30% too narrow, by our tests."], "caution": "Some of these results are doubtful; see the notes after them.", "values": {"net_doping_per_cm3": [1e+18, 1e+19, 1e+20, 1e+21], "seebeck_coefficient_microvolt_per_K": {"300 K": [767, 568, 371, 179], "600 K": [822, 624, 425, 226], "900 K": [854, 656, 457, 258]}, "seebeck_coefficient_with_scattering_by_density_of_states_microvolt_per_K": {"300 K": [718, 520, 323, 143], "600 K": [801, 603, 405, 210], "900 K": [849, 651, 453, 258]}, "seebeck_coefficient_by_axis_microvolt_per_K": {"a": {"300 K": [789, 590, 392, 196], "600 K": [832, 634, 435, 235], "900 K": [861, 663, 464, 265]}, "c": {"300 K": [722, 524, 326, 135], "600 K": [789, 590, 392, 195], "900 K": [825, 627, 428, 230]}}, "conductivity_over_relaxation_time_1e18_per_ohm_m_s": {"300 K": [0.0077, 0.077, 0.77, 7.0], "600 K": [0.0054, 0.054, 0.54, 5.1], "900 K": [0.0041, 0.041, 0.41, 3.9]}, "conductivity_over_relaxation_time_by_axis_1e18_per_ohm_m_s": {"a": {"300 K": [0.0078, 0.078, 0.78, 7.7], "600 K": [0.0062, 0.062, 0.61, 5.9], "900 K": [0.0049, 0.049, 0.49, 4.7]}, "c": {"300 K": [0.0076, 0.076, 0.74, 5.7], "600 K": [0.0038, 0.038, 0.38, 3.3], "900 K": [0.0025, 0.025, 0.25, 2.3]}}, "fermi_level_below_the_valence_band_top_eV": {"300 K": [-0.17, -0.11, -0.05, 0.01], "600 K": [-0.4, -0.28, -0.16, -0.04], "900 K": [-0.64, -0.47, -0.29, -0.1]}, "conductivity_mass_in_electron_masses": {"300 K": [3.6, 3.6, 3.7, 4.0], "600 K": [5.2, 5.2, 5.3, 5.6], "900 K": [6.9, 6.9, 6.9, 7.2]}, "seebeck_mass_in_electron_masses": {"300 K": [8.3, 8.3, 8.3, 8.0], "600 K": [6.4, 6.4, 6.3, 6.0], "900 K": [5.4, 5.4, 5.4, 5.2]}, "highest_power_factor_over_relaxation_time_1e10_W_per_m_K2_s": {"300 K": 23, "600 K": 26, "900 K": 26}, "doping_at_that_power_factor_per_cm3": {"300 K": 1e+21, "600 K": 1e+21, "900 K": 1e+21}, "seebeck_coefficient_at_that_power_factor_microvolt_per_K": {"300 K": 179, "600 K": 226, "900 K": 258}, "gap_of_these_bands_eV": 2.09}, "structure": {"origin_choice": 2, "cell": {"a": 5.114, "c": 7.887}, "sites": [["Rb", "2c", 0.25, 0.25, 0.3733], ["Ca", "2a", 0.75, 0.25, 0], ["As", "2c", 0.25, 0.25, 0.8135]], "relaxed_in": "r²SCAN+rVV10", "starting_structure": "a calculated one from the Materials Project"}, "ground_state": {"method": "r²SCAN+rVV10", "program": "dft", "energy_above_hull_meV_per_atom": 0, "magnetic_order": "none"}, "notes_on_the_results": {"notes": ["The bands are r²SCAN's, corrected by a fit to HSE06's own levels at 49 k-points. Near the edges the fit misses a point that is left out of it by about 8 meV, on average.", "The bands have a gap of 2.09 eV, against a gap of 1.91 eV in r²SCAN with spin–orbit coupling.", "Within 0.3 eV of their top, the valence bands have maxima at a point near k = (0.32, 0.32, 0) (one valley), at M (one valley, 0.02 eV lower), at Z (one valley, 0.08 eV lower), at a point near k = (0.5, 0.22, 0.5) (4 valleys, 0.15 eV lower) and further off at other points. Here k is in the reciprocal axes of the conventional cell. Valleys with a barrier of under 15 meV between them count as one.", "The highest power factor is sought among the dopings of 10¹⁷ to 10²¹ per cm³ that give the coefficient the carriers' own sign, and leave the Fermi level within 0.5 eV of the gap. At 300, 600 and 900 K it is still rising at one of those limits."]}, "run_times": {"this_property": ["r²SCAN single point, 2 runs (6 atoms): 6 s (75 k-points) and 7 s (192 k-points) on 4 vCPUs (AMD EPYC).", "r²SCAN single point with band energies, 2 runs (6 atoms, 75 k-points): 5 s (bands at 6 k-points) and 10 s (bands at 39 k-points) on 4 vCPUs (AMD EPYC).", "r²SCAN+SOC single point with band energies, 4 runs (6 atoms, 75 k-points): from 8 s (bands at 30 k-points) to 9 s (bands at 81 k-points) on 16 vCPUs (AMD EPYC), summing to 33 s.", "r²SCAN+SOC single point with band energies (6 atoms, 75 k-points, bands at 10 k-points): 19 s on 4 vCPUs (Intel Xeon).", "Gaussian-process model of a hybrid's correction to the bands, 3 runs: 1 to 2 s each on 4 vCPUs (Intel Xeon), summing to 5 s.", "HSE06+SOC single point with band energies, 2 runs (6 atoms, 32 k-points, light settings): 62 s (bands at 22 k-points) and 64 s (bands at 17 k-points) on 16 vCPUs (AMD EPYC).", "BoltzTraP2, band interpolation and Boltzmann transport (6 atoms, 8 bands, 126 irreducible k-points): 4 s on 4 vCPUs (Intel Xeon).", "BoltzTraP2, band interpolation and search for valleys (6 atoms, 8 bands, 126 irreducible k-points): 2 s on 4 vCPUs (Intel Xeon).", "Together these used 46 vCPU-minutes."]}}